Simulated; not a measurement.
{"subject": "SiGe with In on 0.926% of the Ge sites (2.2×10²⁰ cm⁻³)", "series": ["Dopants on 0.926% of the Ge sites of SiGe (2.2×10²⁰ cm⁻³)", "In on Ge in SiGe"], "host": {"name": "SiGe", "space_group": "F-43m", "conventional_vectors_ang": {"a": [5.547, 0.0, 0.0], "b": [0.0, 5.547, 0.0], "c": [0.0, 0.0, 5.547]}, "about": "Its lattice was relaxed beforehand in our DFT code, with r²SCAN. It's an ordered model of an alloy whose real crystals are usually disordered.", "conduction_edge_at": "0.83 of the way from Γ to X", "valence_edge_at": "Γ"}, "cell": {"about": "One neutral dopant in a periodic cell with the undoped lattice, so the dopants form an ordered array, all of them substitutional, with no pairs, clusters or compensating defects. It doesn't show whether so much can be dissolved, or how much of it would be active in a real sample. In particular, one neutral dopant can't form a negative DX centre by taking another's electron.", "formula": "Ge107Si108In", "nearest_dopants_apart_ang": 16.6, "vectors_ang": [[16.64, 0.0, 0.0], [0.0, 16.64, 0.0], [0.0, 0.0, 16.64]]}, "structure": {"method": "r²SCAN in VASP 6.6.1 (our patched build), on a k-mesh of 3×3×3, through Γ, with our own optimiser. PBEsol first relaxed 6 starts with no symmetry in a cell of 64 atoms: the dopant on its site, with its neighbours moved out or in, with a bond broken in either of two ways, and shaken. r²SCAN then relaxed the lowest few there, each with the symmetry that it nearly had, and the best once more with no symmetry and a bond stretched. The lowest, and up to three others that might be lower at this concentration, were then relaxed in this cell. A form with less symmetry is taken only if it's lower by about 0.03 eV. In r²SCAN, a dopant whose valence differs from the replaced atom's began with a moment, and unless one is given lost it, or was lower without it. A hybrid's own relaxation, which wasn't run, might trap a carrier that this leaves free.", "site": "Ge site, beside 4 Si", "point_group": "-43m", "keeps_the_site's_symmetry": true, "dopant's_move_ang": 0.0, "bonds_ang": ["Si 2.519", "Si 2.519", "Si 2.519", "Si 2.519"], "the_replaced_atom's_bonds_ang": ["Si 2.402", "Si 2.402", "Si 2.402", "Si 2.402"], "atoms_near_the_dopant_ang": ["In 0.000 0.000 0.000", "Si -1.454 -1.454 1.454", "Si -1.454 1.454 -1.454", "Si 1.454 -1.454 -1.454", "Si 1.454 1.454 1.454", "Ge 0.014 2.797 2.797", "Ge -0.014 2.797 -2.797", "Ge -0.014 -2.797 2.797", "Ge 0.014 -2.797 -2.797", "Ge 2.797 0.014 2.797", "Ge 2.797 -0.014 -2.797", "Ge 2.797 2.797 0.014", "Ge 2.797 -2.797 -0.014", "Ge -2.797 -0.014 2.797", "Ge -2.797 0.014 -2.797", "Ge -2.797 2.797 -0.014", "Ge -2.797 -2.797 0.014"]}, "lattice_strain": {"method": "r²SCAN in VASP 6.6.1 (our patched build): the doped cell's stress, less the undoped cell's and corrected for the plane waves' cutoff and the forces left on its atoms, over the host's stiffness. This is the strain that would free the cell, to first order, averaged over the dopant's orientations. It includes the free carriers' own effect. The bands below are at the undoped lattice, and the gap's further change is the undoped host's under this strain, in r²SCAN.", "known_error": "Against measured lattices, for 17 dopants in Si, Ge, diamond, GaAs, GaSb and two oxides, the median error in the strain over the dopants' density was 0.25 Å³, or 9%, with every sign right, which passed our check. In those oxides, Nb's in SrTiO₃ was 1% too large, and Sn's in In₂O₃ 37% too small. It has no layered host.", "mean_linear_strain_percent": 0.076, "linear_strain_over_the_dopants'_density_ang3": 3.52, "gap's_further_change_eV": 0.004}, "bands": {"method": "Each method is a self-consistent run in VASP 6.6.1 (our patched build) on the structure above, with a Gaussian smearing of 0.08 eV and no spin–orbit coupling. Our own script unfolds its orbitals by projecting them on the host's Bloch states. A doped cell's band edge is where most of the weight of the host's edge state has gone, so the dopant's own states may lie in the gap beyond it. Where the dopant splits degenerate states, an edge or valley is the mean of those that fold onto one k-point of the cell. Changes are from the same cell with no dopant, and an edge's own shift is against the mean potential at the cores of the host's atoms beyond the dopant's neighbours. A share on an atom is that of the weight within all the atoms' spheres. Carriers count as free where over half of their orbital (or 35%, if that gives a whole number of them) lies on the host's few states nearest the edge, or nearly all on its nearest dozen, and the edge itself holds some. Two filled orbitals that share one such state evenly count as one. The plane waves reach 330 eV, with the PAW files Ge_GW, In_d_GW and Si_GW. The undoped host's Fermi surface for that many carriers comes from fine k-meshes of its primitive cell, in the same method, at 0 K, and gives the rigid bands' values. The unfolded band's shift and slope at 4 pairs of k-points then give the values with the dopant, and those with the same carriers in a uniform background in its place. Those points lie away from the array's Bragg planes, on HSE06's surface for the nearest of 0.5, 1, 2 or 3 carriers in the cell. An ordered array also slows an orbital just by mixing in the host's states that it folds nearby, as a random alloy wouldn't. So the slope is divided by that which the same mixture of up to 14 of the nearest would have in the rigid bands. The Fermi level and the edges keep the array's repulsion between those states, except among nearly level ones, whose mean is taken. The optical mass is ne²/ε₀ωp², with ωp unscreened, so a measured plasma edge lies lower by about √ε∞. It has no enhancement by phonons. None of these functionals has the carriers' dynamical screening, which narrows a real doped crystal's gap, and only the hybrid has part of their exchange. The array folds host states near the valence edge onto each other, and the dopant's self-consistent potential mixes them. The scattering potential is the root-mean-square matrix element between those that first become nearly level, about 0.14 eV from the edge and 0.38 Å⁻¹ apart, times the cell's volume. Where a second band is nearly level at the same wavevector, the mean includes the element with it too, which may be zero by symmetry. In the Born approximation the rate of scattering between them goes as its square. It isn't a mobility, and says nothing of scattering between other states. It's left out where the dopant mixes them strongly with further levels.", "known_error": "The masses missed our check against measured plasma energies: for 10 pairs of host and dopant, HSE06's median error was 32%, and the meta-GGAs' 19 to 34%. In HSE06, Mo in In₂O₃ got no mass, and counts as a miss. P in Ge was within 1%, Sn in In₂O₃ about 10% too light, C in GaAs 45% too heavy, and Nb in SrTiO₃ 65% too light. Two labs' masses for Al in ZnO themselves differ by a factor of 1.8. The rise of the absorption edge, or of the Fermi level over the valence edge, missed our check: for 10 donors in oxides and GaN, HSE06's was always above the measured one, by a median of 0.24 eV, or 82%, and the meta-GGAs' by 0.23 to 0.29 eV. It had the right order in 39 of the 41 pairs of one lab's samples that differ by over 0.05 eV. The gap's narrowing by carriers missed our check: for Si in β-Ga₂O₃ and Zn in GaAs, HSE06 gave only about 12% of that inferred from measurements, and the meta-GGAs about 5%. In our tests on F in ZnO and Al in Si, a cutoff of 620 eV with finer grids moved the meta-GGAs' change of gap, Fermi level and mass by at most 1%. For Al in 54 atoms of Si, a finer k-mesh moved HSE06's by 3%, 1% and under 1%. The array's shape matters. For 147 dopants in two shapes of cell, scaled to one concentration, r²SCAN's change of gap differed by a median of 0.012 eV (28% of it), and for one in ten by over 0.04 eV, or more than its own size. Between two shapes of cell, for 120 donors and acceptors in r²SCAN, the dopant's effect on the Fermi level differed by a median of 0.006 eV (2% of its depth), and for one in ten by over 0.04 eV (9%). Its effect on the mass differed by under 4% of the mass for nine in ten.", "r²SCAN, a meta-GGA": {"k_mesh": "3×3×3, through Γ", "spin": "It was run without spin.", "outcome": "Each dopant gives 1 free hole to the host's valence band, or 2.2×10²⁰ cm⁻³.", "undoped_gap_eV": 0.774, "gap_change_eV": -0.045, "conduction_edge": {"shift_eV": 0.017, "weight_kept_percent": 99, "on_the_dopant_percent": 0.4}, "valence_edge": {"shift_eV": 0.062, "weight_kept_percent": 93, "on_the_dopant_percent": 2.6}, "next_valleys": [{"band": "conduction", "at": "L", "from_the_edge_when_undoped_eV": 0.421, "change_eV": 0.003}], "free_holes": {"with_the_dopant": {"fermi_level_below_the_valence_edge_eV": 0.127, "fermi_level_below_the_conduction_edge_eV": 0.855, "optical_mass_in_electron_masses": 0.291, "unscreened_plasma_energy_eV": 1.01}, "undoped_in_a_uniform_background": {"gap_change_eV": 0.005, "fermi_level_below_the_valence_edge_eV": 0.137, "optical_mass_in_electron_masses": 0.28, "unscreened_plasma_energy_eV": 1.03}, "undoped_with_rigid_bands": {"fermi_level_below_the_valence_edge_eV": 0.137, "optical_mass_in_electron_masses": 0.28, "unscreened_plasma_energy_eV": 1.03, "states_at_the_fermi_level_per_eV_cm3": 2.5e+21}, "rigid_bands'_change_with_spin_orbit_coupling": {"fermi_level's_depth_eV": 0.051, "optical_mass_percent": 19}}, "band_at_the_fermi_surface": {"slope_over_the_undoped_band's": 0.96, "at_each_pair_of_k_points": [0.97, 0.96, 0.97, 0.96], "with_only_the_seven_nearest_put_down_to_the_array": 0.95, "with_the_array's_own_slowing": 0.92, "weight_kept_percent": 85, "on_the_dopant_percent": 3.4, "mostly_in_its_shell": "p", "on_the_replaced_atom_when_undoped_percent": 0.6}, "scattering_potential_for_holes_eV_ang3": 150.0}, "TASK, a meta-GGA made for band gaps": {"k_mesh": "3×3×3, through Γ", "spin": "It was run without spin.", "outcome": "Each dopant gives 1 free hole to the host's valence band, or 2.2×10²⁰ cm⁻³.", "undoped_gap_eV": 1.105, "gap_change_eV": -0.052, "conduction_edge": {"shift_eV": 0.017, "weight_kept_percent": 99, "on_the_dopant_percent": 0.3}, "valence_edge": {"shift_eV": 0.069, "weight_kept_percent": 93, "on_the_dopant_percent": 2.7}, "next_valleys": [{"band": "conduction", "at": "L", "from_the_edge_when_undoped_eV": 0.541, "change_eV": 0.004}], "free_holes": {"with_the_dopant": {"fermi_level_below_the_valence_edge_eV": 0.141, "fermi_level_below_the_conduction_edge_eV": 1.194, "optical_mass_in_electron_masses": 0.267, "unscreened_plasma_energy_eV": 1.06}, "undoped_in_a_uniform_background": {"gap_change_eV": 0.005, "fermi_level_below_the_valence_edge_eV": 0.153, "optical_mass_in_electron_masses": 0.256, "unscreened_plasma_energy_eV": 1.08}, "undoped_with_rigid_bands": {"fermi_level_below_the_valence_edge_eV": 0.153, "optical_mass_in_electron_masses": 0.256, "unscreened_plasma_energy_eV": 1.08, "states_at_the_fermi_level_per_eV_cm3": 2.2e+21}}, "band_at_the_fermi_surface": {"slope_over_the_undoped_band's": 0.96, "at_each_pair_of_k_points": [0.96, 0.96, 0.96, 0.95], "with_only_the_seven_nearest_put_down_to_the_array": 0.94, "with_the_array's_own_slowing": 0.91, "weight_kept_percent": 85, "on_the_dopant_percent": 3.5, "mostly_in_its_shell": "p", "on_the_replaced_atom_when_undoped_percent": 0.6}, "scattering_potential_for_holes_eV_ang3": 170.0}, "LAK, a meta-GGA made for gaps and bonding": {"k_mesh": "3×3×3, through Γ", "spin": "It was run without spin.", "outcome": "Each dopant gives 1 free hole to the host's valence band, or 2.2×10²⁰ cm⁻³.", "undoped_gap_eV": 1.112, "gap_change_eV": -0.053, "conduction_edge": {"shift_eV": 0.017, "weight_kept_percent": 99, "on_the_dopant_percent": 0.3}, "valence_edge": {"shift_eV": 0.07, "weight_kept_percent": 91, "on_the_dopant_percent": 3.1, "split_between": [{"shift_eV": -0.416, "weight_percent": 8}, {"shift_eV": 0.07, "weight_percent": 91}]}, "next_valleys": [{"band": "conduction", "at": "L", "from_the_edge_when_undoped_eV": 0.45, "change_eV": 0.002}], "free_holes": {"with_the_dopant": {"fermi_level_below_the_valence_edge_eV": 0.12, "fermi_level_below_the_conduction_edge_eV": 1.179, "optical_mass_in_electron_masses": 0.313, "unscreened_plasma_energy_eV": 0.978}, "undoped_in_a_uniform_background": {"gap_change_eV": 0.004, "fermi_level_below_the_valence_edge_eV": 0.134, "optical_mass_in_electron_masses": 0.296, "unscreened_plasma_energy_eV": 1.01}, "undoped_with_rigid_bands": {"fermi_level_below_the_valence_edge_eV": 0.134, "optical_mass_in_electron_masses": 0.296, "unscreened_plasma_energy_eV": 1.01, "states_at_the_fermi_level_per_eV_cm3": 2.5e+21}}, "band_at_the_fermi_surface": {"slope_over_the_undoped_band's": 0.95, "at_each_pair_of_k_points": [0.95, 0.95, 0.95, 0.94], "with_only_the_seven_nearest_put_down_to_the_array": 0.93, "with_the_array's_own_slowing": 0.89, "weight_kept_percent": 82, "on_the_dopant_percent": 4.1, "mostly_in_its_shell": "p", "on_the_replaced_atom_when_undoped_percent": 0.5}, "scattering_potential_for_holes_eV_ang3": 170.0}, "no_result": {"HSE06": "It wasn't run in this cell."}, "agreement": "The methods agree on the number of free carriers. At the undoped lattice the gap narrows in r²SCAN, TASK and LAK. Against the rigid bands', the optical mass changes by no more than 8% in r²SCAN, TASK and LAK."}, "run_times": ["PBEsol relaxation of a doped cell in VASP, 6 runs (64 atoms): 212 to 395 s each on 8 vCPUs (AMD EPYC).", "r²SCAN relaxation of a doped cell in VASP (64 atoms): 599 s on 16 vCPUs (AMD EPYC).", "r²SCAN relaxation of a doped cell in VASP, 3 runs (64 to 216 atoms): 1,034 to 2,338 s each on 32 vCPUs (AMD EPYC).", "r²SCAN bands of the doped cell in VASP (216 atoms): 2,981 s on 32 vCPUs (Intel Xeon).", "r²SCAN bands of the undoped cell in VASP (216 atoms): 2,831 s on 32 vCPUs (AMD EPYC).", "r²SCAN bands of the undoped cell with carriers in a uniform background in VASP (216 atoms): 2,676 s on 32 vCPUs (AMD EPYC).", "TASK bands of the doped cell in VASP (216 atoms): 2,533 s on 32 vCPUs (AMD EPYC).", "TASK bands of the undoped cell in VASP (216 atoms): 2,156 s on 32 vCPUs (AMD EPYC).", "TASK bands of the undoped cell with carriers in a uniform background in VASP (216 atoms): 2,442 s on 32 vCPUs (AMD EPYC).", "LAK bands of the doped cell in VASP (216 atoms): 3,772 s on 32 vCPUs (AMD EPYC).", "LAK bands of the undoped cell in VASP (216 atoms): 3,236 s on 32 vCPUs (AMD EPYC).", "LAK bands of the undoped cell with carriers in a uniform background in VASP (216 atoms): 2,493 s on 32 vCPUs (Intel Xeon).", "r²SCAN stress of the doped cell in VASP (216 atoms): 1,454 s on 32 vCPUs (Intel Xeon).", "r²SCAN stress of the undoped cell in VASP (216 atoms): 1,239 s on 32 vCPUs (Intel Xeon)."]}